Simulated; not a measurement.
{"series": "Loss of NH2 from MH2(NH2) as a radical, in the gas", "what_changes": "the central atom, M", "about": "These values are gathered from the members' own records, and the series may have further members that aren't given here. A pair of members is compared in the methods that have both. The methods disagree on it if two put it in opposite orders, each by more than any stated margin, and it's otherwise too close to tell if one is within that margin. Signs are counted likewise. A percentage is null where the mean size is within the margin. Agreement between methods doesn't show that they're right.", "quantities": [{"quantity": "the reaction's enthalpy at 298 K, in kJ/mol", "methods_and_checks": ["Single points, in Gaussian bases, on PBE0-D3(BJ) structures, with shared vibrational and spin–orbit terms. CCSD(T) is in a triple-zeta basis, with MP2's correction to quadruple zeta. A member may never have been made. The check that follows covers only the members that are marked as within it. On 36 measured main-group bond enthalpies (nearly all to H, halogens or alkyls, and none of them to Ga or In), ωB97M-V is off by a mean of 10 kJ/mol (3.1%), and passes the marks that were set beforehand."], "members": [{"member": "BH2(NH2)", "ωB97M-V": 600.1, "PBE0-D3(BJ)": 584.8, "r²SCAN-D4": 568.7, "ωB97M(2)": 598.0, "CCSD(T)": 585.8}, {"member": "AlH2(NH2)", "ωB97M-V": 465.7, "PBE0-D3(BJ)": 438.8, "r²SCAN-D4": 435.1, "ωB97M(2)": 463.4, "CCSD(T)": 456.7}, {"member": "GaH2(NH2)", "ωB97M-V": 391.5, "PBE0-D3(BJ)": 381.1, "r²SCAN-D4": 375.4, "ωB97M(2)": 400.1, "CCSD(T)": 397.3}, {"member": "InH2(NH2)", "ωB97M-V": 326.9, "PBE0-D3(BJ)": 313.1, "r²SCAN-D4": 305.1, "ωB97M(2)": 331.4, "CCSD(T)": 325.1}, {"member": "PH2(NH2)", "ωB97M-V": 324.8, "PBE0-D3(BJ)": 311.4, "r²SCAN-D4": 294.8, "ωB97M(2)": 324.4, "CCSD(T)": 311.6}, {"member": "AsH2(NH2)", "ωB97M-V": 267.2, "PBE0-D3(BJ)": 263.3, "r²SCAN-D4": 250.4, "ωB97M(2)": 275.1, "CCSD(T)": 263.9}, {"member": "SbH2(NH2)", "ωB97M-V": 253.4, "PBE0-D3(BJ)": 248.3, "r²SCAN-D4": 237.5, "ωB97M(2)": 260.2, "CCSD(T)": 251.1}, {"member": "BiH2(NH2)", "ωB97M-V": 212.5, "PBE0-D3(BJ)": 210.0, "r²SCAN-D4": 201.3, "ωB97M(2)": 219.2, "CCSD(T)": 213.0}], "agreement": {"margin": 4.0, "all methods": {"on_each_member's_sign": {"agree": 8, "disagree": 0}, "on_each_pair's_order": {"agree": 27, "disagree": 0, "too_close_to_tell": 1}}, "PBE0-D3(BJ) against ωB97M-V": {"on_each_member's_sign": {"agree": 8, "disagree": 0}, "on_each_pair's_order": {"agree": 27, "disagree": 0, "too_close_to_tell": 1}, "mean_difference": -11.4, "mean_absolute_difference_as_percent_of_the_mean_size": 3.2, "mean_absolute_difference_in_changes_between_members_as_percent_of_their_mean_size": 6.2}, "r²SCAN-D4 against ωB97M-V": {"on_each_member's_sign": {"agree": 8, "disagree": 0}, "on_each_pair's_order": {"agree": 27, "disagree": 0, "too_close_to_tell": 1}, "mean_difference": -21.7, "mean_absolute_difference_as_percent_of_the_mean_size": 6.1, "mean_absolute_difference_in_changes_between_members_as_percent_of_their_mean_size": 6.3}, "ωB97M(2) against ωB97M-V": {"on_each_member's_sign": {"agree": 8, "disagree": 0}, "on_each_pair's_order": {"agree": 27, "disagree": 0, "too_close_to_tell": 1}, "mean_difference": 3.71, "mean_absolute_difference_as_percent_of_the_mean_size": 1.4, "mean_absolute_difference_in_changes_between_members_as_percent_of_their_mean_size": 3.6}, "CCSD(T) against ωB97M-V": {"on_each_member's_sign": {"agree": 8, "disagree": 0}, "on_each_pair's_order": {"agree": 27, "disagree": 0, "too_close_to_tell": 1}, "mean_difference": -4.7, "mean_absolute_difference_as_percent_of_the_mean_size": 1.8, "mean_absolute_difference_in_changes_between_members_as_percent_of_their_mean_size": 5.6}}}, {"quantity": "the length of the bond that breaks, in Å", "methods_and_checks": ["Relaxed in PBE0-D3(BJ), in the DFT code. On 33 measured gas-phase bond lengths, PBE0-D3(BJ) is off by a mean of 0.009 Å (0.5%), and passes the marks that were set beforehand."], "members": [{"member": "BH2(NH2)", "PBE0-D3(BJ)": 1.385}, {"member": "AlH2(NH2)", "PBE0-D3(BJ)": 1.766}, {"member": "GaH2(NH2)", "PBE0-D3(BJ)": 1.804}, {"member": "InH2(NH2)", "PBE0-D3(BJ)": 2.009}, {"member": "PH2(NH2)", "PBE0-D3(BJ)": 1.703}, {"member": "AsH2(NH2)", "PBE0-D3(BJ)": 1.856}, {"member": "SbH2(NH2)", "PBE0-D3(BJ)": 2.038}, {"member": "BiH2(NH2)", "PBE0-D3(BJ)": 2.148}]}]}